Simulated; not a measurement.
{"formula": "Mg4Ag3Au", "space_group": "R-3m", "property": "Mössbauer parameters", "of": {"nucleus": "197Au"}, "method": {"name": "r²SCAN", "program": "our DFT code", "known_error": "Those of linear gold(I) were 11 to 38% too small, and those of square-planar gold(III) up to 1.9 mm/s off, most of all where the measured one is near zero."}, "notes": ["Spin–orbit coupling is left out, which can move the gradients at and beside Au. In our tests it moved some heavy elements' by next to nothing, and Bi's in Bi₂Se₃ by over half.", "The line was fitted to shifts from −1.47 to +2.45 mm/s, so one outside that range may be further off."], "structure": {"cell": {"a": 4.654, "c": 22.827}, "sites": [["Mg", "6c", 0, 0, 0.127], ["Mg", "6c", 0, 0, 0.3769], ["Ag", "3a", 0, 0, 0], ["Ag", "6c", 0, 0, 0.2524], ["Au", "3b", 0, 0, 0.5]], "relaxed_in": "r²SCAN", "starting_structure": "a calculated one from the Alexandria database"}, "values": {"sites": {"Au": {"isomer_shift_mm_per_s": null, "quadrupole_splitting_mm_per_s": 0.08, "Vzz_1e21_V_per_m2": 0.72, "asymmetry": 0, "Vzz_axis": "along c (towards a neighbouring Mg)"}}}, "ground_state": {"method": "r²SCAN", "program": "our DFT code", "energy_above_hull_meV_per_atom": 1, "magnetic_order": "none"}, "repeats": [{"of": "a Mössbauer calculation", "report": ["Where the record gives no value, any figure that this repeat has for it isn't a value either.", "Mössbauer parameters of ¹⁹⁷Au, by VASP in r²SCAN, for the crystal at rest and without moments. Every atom is held where it was in our DFT code's calculation of the quadrupole splitting.", "Au: quadrupole splitting +0.09 mm/s, from Vzz = +0.83 along c (towards a neighbouring Mg) and η = 0 (a coarser mesh of k-points changes it by 0.01 mm/s).", "The isomer shift isn't repeated, since VASP gives no density at a nucleus.", "Vzz is in 10²¹ V/m², and the splitting is for Q = +547 mb.", "Spin–orbit coupling is left out, which can move the gradients at and beside Au.", "The number of sites follows from the structure, which the repeat holds, so it isn't checked.", "In our repeats of about 150 crystals, VASP's gradients of over 10²¹ V/m² at Os to Hg differed in size from those of our DFT code by a median 19%, and were the larger four times in five."]}], "notes_on_the_results": {"notes": ["The parameters are for atoms at rest. Velocities are for the γ ray of 77.3 keV. The splitting has the sign of eQVzz, for the ground level's tabulated quadrupole moment Q of +547 mb (Stone, IAEA, INDC(NDS)-0833, 2021).", "At Au the isomer shift comes out as +4.45 mm/s.", "At Au, a coarser mesh of k-points changes the quadrupole splitting by 0.01 mm/s.", "By Löwdin's projections in our DFT code, Au's d orbitals hold 9.83 electrons, and dxy + dx²−y² − (dxz + dyz)/2 − dz² is 0.00, with z along the axis of Vzz. These counts move charge from anions to cations, so they compare only between sites with like neighbours, and to about 0.03 electron. A positive imbalance makes Vzz more positive, but uneven p orbitals, which aren't counted, often outweigh it.", "The isomer shift is against a source in Pt, from the density at the nucleus by a straight line that is fitted to the measured shifts of 12 sites. It misses those by nearly a fifth of their range, so the shift isn't given as a value."]}, "run_times": {"this_property": ["Our DFT code, r²SCAN single point with electric field gradients (8 atoms, 2,916 k-points): 50 s on 4 vCPUs (Intel Xeon).", "Our DFT code, r²SCAN single point with electric field gradients on a coarser k-mesh as a check (8 atoms, 1,372 k-points): 52 s on 4 vCPUs (Intel Xeon).", "Our DFT code, r²SCAN single point (8 atoms, 784 k-points): 13 s on 4 vCPUs (AMD EPYC).", "Together these used 7.7 vCPU-minutes."]}}